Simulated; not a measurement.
{"formula": "V4RuIr5", "space_group": "P4/mmm", "property": "relaxed structure and formation energy", "method": {"name": "r²SCAN", "program": "dft", "known_error": "On alloys and other crystals with few anions or none in our tests, it missed measured formation enthalpies by 0.05 eV per atom and volumes by 1.5% on average. Its competing phases and elements may have used any of our builds. Put on one zero, their energies agreed within 0.13 meV per atom in nine of ten, but about one magnetic run in fifty ended in another state."}, "notes": ["A learned potential took the relaxation's first steps, and DFT finished it. No distortion of lower symmetry was looked for, except any that an order of spins or orbitals brings, so the crystal may be unstable against one.", "The values with spin–orbit coupling rest on a further run, with no atom moved. All the others leave it out.", "The hull is built from a list of measured and predicted phases of these elements, in the same method. Most of those were relaxed by a learned potential and then loosely by DFT, which in a few left the potential's cell as it was.", "In our tests the cohesive energies of 22 transition metals missed by 0.4 eV per atom on average, and a compound carries its elements' errors in proportion.", "The states at the Fermi level are averaged over about 0.1 eV.", "A label such as V1 counts that element's sites, in the structure's order.", "The formation energy is relative to bcc V, hcp Ru and fcc Ir.", "Our list of phases has no other structure of this formula, so none was compared."], "structure": {"cell": {"a": 2.714, "c": 18.577}, "sites": [["V", "2g", 0, 0, 0.2036], ["V", "2g", 0, 0, 0.4011], ["Ru", "1a", 0, 0, 0], ["Ir", "1d", 0.5, 0.5, 0.5], ["Ir", "2h", 0.5, 0.5, 0.1022], ["Ir", "2h", 0.5, 0.5, 0.3022]], "relaxed_in": "r²SCAN", "before_relaxation": {"source": "a calculated one from the Alexandria database", "space_group": "P4/mmm", "cell": {"a": 2.732, "c": 18.742}, "sites": [["V", "2g", 0, 0, 0.2037], ["V", "2g", 0, 0, 0.4011], ["Ru", "1a", 0, 0, 0], ["Ir", "1d", 0.5, 0.5, 0.5], ["Ir", "2h", 0.5, 0.5, 0.1023], ["Ir", "2h", 0.5, 0.5, 0.302]]}}, "values": {"formation_energy_eV_per_atom": -0.446, "energy_above_hull_meV_per_atom": 92, "cohesive_energy_eV_per_atom": 6.51, "band_gap_eV": 0.0, "states_at_fermi_level_per_eV_per_atom": 0.99, "unenhanced_sommerfeld_coefficient_mJ_per_K2_per_mol_of_atoms": 2.32, "density_g_per_cm3": 15.36, "volume_Å3_per_atom": 13.68, "magnetic_order": "none", "formation_energy_with_spin_orbit_eV_per_atom": -0.451, "band_gap_with_spin_orbit_eV": 0.0, "states_at_fermi_level_with_spin_orbit_per_eV_per_atom": 1.01, "dimensions_of_bonding": 3, "is_polar": false, "nearest_neighbours_Å": {"V–Ir": 2.65, "Ru–Ir": 2.7}, "neighbours": {"V1": "8 Ir (4 at 2.65 and 4 at 2.69 Å) and 4 V at 2.71 Å [cuboctahedron]", "V2": "8 Ir at 2.66 Å and 4 V at 2.71 Å [cuboctahedron]", "Ru": "8 Ir at 2.70 Å and 4 Ru at 2.71 Å [cuboctahedron]", "Ir1": "8 V at 2.66 Å and 4 Ir at 2.71 Å [cuboctahedron]", "Ir2": "4 V at 2.69 Å, 4 Ru at 2.70 Å and 4 Ir at 2.71 Å [cuboctahedron]", "Ir3": "8 V (4 at 2.65 and 4 at 2.66 Å) and 4 Ir at 2.71 Å [cuboctahedron]"}, "shortest_distances_of_other_pairs_Å": {"V–Ru": 3.78}, "lowest_mixture_of_other_formulas": [{"formula": "VIr", "space_group": "Cmmm", "share_of_atoms": 0.52, "formation_energy_eV_per_atom": -0.605, "structure_is_from": "the Materials Project"}, {"formula": "VIr3", "space_group": "P6_3/mmc", "share_of_atoms": 0.32, "formation_energy_eV_per_atom": -0.554, "structure_is_from": "the Materials Project"}, {"formula": "V3Ru5", "space_group": "Pbam", "share_of_atoms": 0.16, "formation_energy_eV_per_atom": -0.29, "structure_is_by_analogy": true}], "energy_above_that_mixture_meV_per_atom": 92}, "notes_on_the_results": {"notes": ["The VIr₃ in the mixture lies 19 meV per atom below a measured form, which is in space group Pm-3m (COD 1538096).", "No lower state came from starting with parallel or opposed spins."]}, "run_times": {"relaxation_and_ground_state": ["The learned potential PET-OMat, first guess at the structure, which DFT may not use (10 atoms): 13 s on 4 vCPUs (AMD EPYC).", "r²SCAN single point, 21 runs: from 10 s (10 atoms, 256 k-points, light settings) to 1.7 min (10 atoms, 242 k-points, spin-polarised, light settings) on 4 vCPUs (Intel Xeon), summing to 18 min.", "r²SCAN relaxation (10 atoms, 288 k-points, 5 steps): 60 s on 4 vCPUs (Intel Xeon).", "r²SCAN relaxation (10 atoms, 676 k-points, 4 steps): 16 s on 16 vCPUs (Intel Xeon).", "r²SCAN single point with band energies (10 atoms, 400 k-points, bands at 198 k-points): 16 s on 16 vCPUs (Intel Xeon).", "r²SCAN single point with density of states (10 atoms, 162 k-points, 1,296-point k-mesh for the density of states): 15 s on 4 vCPUs (Intel Xeon).", "r²SCAN+SOC single point with density of states (10 atoms, 162 k-points, 1,296-point k-mesh for the density of states): 24 s on 16 vCPUs (Intel Xeon).", "Together these used 92 vCPU-minutes."]}}